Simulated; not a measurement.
{"formula": "TiCuGe", "space_group": "Pnma", "property": "dilute substitutional solute", "of": {"solute": "B", "on_the_site_of": "Ge"}, "method": {"name": "r²SCAN supercell, relaxed in a fixed cell and corrected for its strain", "program": "dft", "known_error": "In pure non-magnetic metals, plain r²SCAN missed 22 measured heats of solution by 0.13 eV on average and up to 0.5, 32 changes of volume by 0.6 Å³ and up to 3.8, with transition metals' the worst, and 18 bindings with a vacancy by 0.07 eV and up to 0.2, and all three heats at saturation were 0.3 to 0.7 eV too high; no compound was checked."}, "notes": ["One atom of B took the place of one of Ge in a supercell of 48 atoms that repeats every 9.6 Å, and the atoms were relaxed in the fixed cell.", "The remaining notes are on the crystal's structure and ground state.", "A real form can lie above another if it is made at high pressure or temperature. DFT can also misrank two forms, as r²SCAN puts rutile above anatase, and hcp Co above bcc."], "structure": {"cell": {"a": 6.263, "b": 3.799, "c": 7.246}, "sites": [["Ti", "4c", 0.0212, 0.25, 0.1847], ["Cu", "4c", 0.1526, 0.25, 0.5672], ["Ge", "4c", 0.2632, 0.25, 0.8832]], "relaxed_in": "r²SCAN", "starting_structure": "a calculated one from the Materials Project"}, "values": {"replaces": "Ge", "heat_of_solution_from_its_element_eV": 0.34, "chemical_potential_of_the_replaced_atom_for_that_heat_from_its_element_eV": -0.27, "heat_of_solution_at_saturation_eV": 1.46, "change_of_volume_Å3_per_solute_atom": -10.0}, "ground_state": {"method": "r²SCAN", "program": "dft", "energy_above_hull_meV_per_atom": 22, "magnetic_order": "none"}, "notes_on_the_results": {"notes": ["Its heat of solution on Ge is 0.34 eV, counted from α-rhombohedral B (space group R-3m). That is for the growth of the host that favours the solute most, with a chemical potential, counted from the element at 0 K, of −0.27 eV for Ge, in equilibrium with elemental Cu and solid Ti₅Ge₄ from the Materials Project. At saturation the heat on Ge is 1.46 eV, with chemical potentials, counted from the elements at 0 K, of −1.12 eV for B and −0.27 eV for Ge, in equilibrium with elemental Cu, solid Ti₅Ge₄ from the Materials Project and solid TiB₂ from the Materials Project. The higher the heat at saturation, the less dissolves there. The other elements' sites weren't calculated, and may be cheaper.", "Relaxing moves the nearest atoms: 4 Cu by 0.21 Å inwards on average; 5 Ti by 0.05 to 0.17 Å inwards. The B ends 0.07 Å off the site, and as nearest neighbours has 4 Cu at 2.16 to 2.32 Å and 5 Ti at 2.45 to 2.70 Å. By the cell's stress and the host's bulk modulus, each atom of B would shrink the crystal by 10.0 Å³, or 70% of a mean atom's volume. For the fixed cell's strain, 0.04 eV has been taken off its energy there. For a large misfit, larger cells changed the heats by up to 0.2 eV in our three tests, and may change them by more. This state has no moments, and no run started with one on the solute.", "No site between the atoms was calculated, and B usually prefers one in a metal. The cell was relaxed again after the B had been pushed 0.3 Å off its place, so that no symmetry could hold it. That gained no more than 0.02 eV. A lower form may still have been missed. Zero-point motion and the entropy of vibrations are left out.", "The remaining notes are on the crystal's structure and ground state.", "The crystal lies 22 meV per atom above another structure of this formula, one built by analogy with a form of HfCuGe, in space group I4/mmm."]}, "run_times": {"this_property": ["Choice of a supercell: 2 s on 16 vCPUs (AMD EPYC).", "r²SCAN single point (12 atoms, 864 k-points): 95 s on 4 vCPUs (AMD EPYC 7R43).", "r²SCAN single point, 4 runs: from 14 s (12 atoms, 864 k-points) to 97 s (48 atoms, 6×6×6 k-mesh) on 16 vCPUs (AMD EPYC), summing to 3.6 min.", "r²SCAN relaxation in a fixed cell, 3 runs (48 atoms, 3×3×3 k-mesh): from 28 s (4 steps) to 54 s (6 steps) on 16 vCPUs (AMD EPYC), summing to 2.2 min.", "Together these used 99 vCPU-minutes.", "Its runs, timed or not, include those on the perfect crystal, but not any shared ones behind its elements' energies and its competing phases."]}}